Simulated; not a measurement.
{"formula": "K2Ca(CO3)2", "space_group": "R-3m", "property": "relaxed structure and ground state", "method": {"name": "BLYP", "program": "dft", "in_general": "The crystal is relaxed with density functional theory in a plane-wave PAW code, using BLYP, a GGA functional, with spin. DFT starts from a learned potential's guess (PET-MAD or PET-OMat) where that lies near the starting structure, and from the starting structure too where the guess goes far. A few collinear magnetic orders are tried wherever a moment survives, and the relaxation keeps the starting symmetry unless such an order lowers it. All this is at 0 K, for perfectly ordered crystals, without zero-point energy, spin–orbit coupling, a Hubbard U or long-range dispersion forces."}, "structure": {"cell": {"a": 5.47, "c": 18.939}, "sites": [["K", "6c", 0, 0, 0.2105], ["Ca", "3a", 0, 0, 0], ["C", "6c", 0, 0, 0.4099], ["O", "18h", 0.1374, 0.8626, 0.5895]], "relaxed_in": "BLYP", "starting_structure": "a measured one from the Crystallography Open Database", "before_relaxation": {"space_group": "R-3m", "cell": {"a": 5.382, "c": 18.156}, "sites": [["K", "6c", 0, 0, 0.2093], ["Ca", "3a", 0, 0, 0], ["C", "6c", 0, 0, 0.4117], ["O", "18h", 0.1378, 0.8622, 0.5875]]}}, "values": {"volume_Å3_per_atom": 14.87, "density_g_per_cm3": 2.42, "formation_energy_eV_per_atom": -2.068, "band_gap_eV": 4.26, "least_direct_gap_eV": 4.26, "magnetic_order": "none"}, "measured": ["Measured at an unlisted temperature: a = 5.382 Å and c = 18.156 Å (Effenberger and Langhof, Acta Crystallographica C, 1984; COD 9016684). The relaxed volume is 7.8% larger. In the measured cell, the relaxed fractional coordinates put every atom within 0.04 Å of its measured place."], "notes_on_the_results": {"notes": ["Relaxed K₂Ca(CO₃)₂: space group R-3m, 11 atoms in the primitive cell, 14.87 Å³ per atom, 2.42 g/cm³", "Neighbours: K has 9 O (6 at 2.88 and 3 at 3.13 Å). Ca has 6 O at 2.36 Å [CaO₆ octahedron, angles 86 to 94°]. C has 3 O at 1.30 Å. O has 1 C at 1.30 Å, 1 Ca at 2.36 Å and 3 K (2 at 2.88 and 1 at 3.13 Å). The shortest K–C distance is 3.28 Å, K–K 3.57 Å and K–Ca 3.92 Å.", "Formation energy: −2.068 eV per atom, from bcc K (space group Im-3m), fcc Ca (space group Fm-3m), graphite (space group P6_3/mmc) and O₂ molecules.", "Magnetism: no moments survive from a start with parallel spins.", "Band gap (BLYP): 4.26 eV, direct, at Γ."]}, "run_times": {"this_calculation": ["BLYP single point, 2 runs (11 atoms): 4 s (108 k-points, spin-polarised) and 4 s (245 k-points) on 4 vCPUs (AMD EPYC).", "BLYP relaxation (11 atoms, 108 k-points, 8 steps): 6 s on 4 vCPUs (AMD EPYC).", "BLYP single point with band energies, 2 runs (11 atoms, 108 k-points): 3 s (bands at 3 k-points) and 5 s (bands at 50 k-points) on 4 vCPUs (AMD EPYC).", "Together these used 88 vCPU-seconds."]}}